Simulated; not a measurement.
{"formula": "LaYS2F2", "space_group": "P4mm", "property": "Bader charges", "method": {"name": "r²SCAN, with Bader's analysis of the density", "program": "our DFT code", "known_error": "In our tests on over 100 crystals, our DFT code's and VASP's mean charges of an element differed by 0.01 e in the median, and by about 0.3 e at most, in perchlorates, where our DFT code's match a calculation with all the electrons."}, "notes": ["A Bader charge is not an oxidation state: in a salt it's usually smaller, and in an alloy it also counts how the atoms share the space.", "Our own script averages the atoms' charges, and gives any maximum of the density on a bond between two like atoms of a non-metal or metalloid to those atoms.", "The remaining notes are on the crystal's structure and ground state.", "The gap in r²SCAN is typically 20 to 30% too narrow, by our tests."], "structure": {"cell": {"a": 3.919, "c": 6.918}, "sites": [["La", "1a", 0, 0, 0], ["Y", "1b", 0.5, 0.5, 0.4581], ["S", "1a", 0, 0, 0.5713], ["S", "1b", 0.5, 0.5, 0.8659], ["F", "2c", 0.5, 0, 0.2359]], "relaxed_in": "r²SCAN", "starting_structure": "a calculated one from the Open Quantum Materials Database"}, "values": {"mean_charges_e": {"La": 2.07, "Y": 2.19, "S": -1.29, "F": -0.84}, "mean_basin_volumes_Å3": {"La": 18.1, "Y": 13.6, "S": 25.3, "F": 11.9}}, "ground_state": {"method": "r²SCAN", "program": "our DFT code", "energy_above_hull_meV_per_atom": 32, "magnetic_order": "none"}, "run_times": {"this_property": ["Our DFT code, r²SCAN single point with Bader charges (6 atoms, 384 k-points): 10 s on 4 vCPUs (AMD EPYC)."]}}